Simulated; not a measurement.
{"formula": "CaYCuS3", "space_group": "Pnma", "property": "Bader charges", "method": {"name": "r²SCAN, with Bader's analysis of the density", "program": "our DFT code", "known_error": "In our tests on over 100 crystals, our DFT code's and VASP's mean charges of an element differed by 0.01 e in the median, and by about 0.3 e at most, in perchlorates, where our DFT code's match a calculation with all the electrons."}, "notes": ["Sites are numbered by element in the order of the structure's list, and are given only where an element's atoms differ by 0.05 e or more.", "A Bader charge is not an oxidation state: in a salt it's usually smaller, and in an alloy it also counts how the atoms share the space.", "Our own script averages the atoms' charges, and gives any maximum of the density on a bond between two like atoms of a non-metal or metalloid to those atoms.", "The remaining notes are on the crystal's structure and ground state.", "r²SCAN puts Cu's and Ag's filled d levels too high, so such a compound's gap is typically 0.6 to 1.1 eV too narrow, and can close."], "caution": "The crystal's structure or ground state is in some doubt; see the notes after the results.", "values": {"mean_charges_e": {"Ca": 1.54, "Y": 2.0, "Cu": 0.37, "S": -1.3}, "charges_of_unlike_sites_e": {"S1": -1.43, "S2": -1.31, "S3": -1.17}, "mean_basin_volumes_Å3": {"Ca": 13.9, "Y": 14.1, "Cu": 12.6, "S": 29.0}}, "structure": {"cell": {"a": 12.805, "b": 3.83, "c": 10.418}, "sites": [["Ca", "4c", 0.2205, 0.25, 0.0436], ["Y", "4c", 0.0107, 0.25, 0.3275], ["Cu", "4c", 0.4961, 0.25, 0.5848], ["S", "4c", 0.1144, 0.25, 0.5605], ["S", "4c", 0.3613, 0.25, 0.7342], ["S", "4c", 0.3941, 0.25, 0.3908]], "relaxed_in": "r²SCAN", "starting_structure": "a calculated one from the Open Quantum Materials Database"}, "ground_state": {"method": "r²SCAN", "program": "our DFT code", "energy_above_hull_meV_per_atom": 20, "magnetic_order": "none"}, "notes_on_the_results": {"notes": ["The remaining notes are on the crystal's structure and ground state.", "The crystal lies 20 meV per atom above another structure of this formula, one from OQMD in space group Pnma too but with its atoms arranged differently."]}, "run_times": {"this_property": ["Our DFT code, r²SCAN single point with Bader charges (24 atoms, 84 k-points): 16 s on 16 vCPUs (AMD EPYC)."]}}